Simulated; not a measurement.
{"step": "H2O* + Cl* → HCl* + OH*", "face": "β-Mo₂N(001)", "about": "Part of a network of reactions for the thermal atomic layer deposition of Mo2N on itself. The slab was cut from the crystal at rev-vdW-DF2's lattice (a = 4.244, c = 7.987 Å), and is 10.3 Å thick, with its lowest 67% of atoms held and Mo and N outermost. In rev-vdW-DF2 it had the lowest surface energy of 12 endings with the film's own formula, of 8 low-index faces that aren't polar, each in its smallest cell. In rev-vdW-DF2's tests of this slab with Cl, CO and an adatom, a finer k-mesh than the energies' moved an energy of adsorption by up to 0.03 eV (1.3%), a wider cell (where the site was the same) by 0.01 eV (0.4%), and more held layers by 0.01 eV (0.6%), where the percentages are of those energies' mean size. In rev-vdW-DF2 3.5% of the bulk crystal's phonon modes are imaginary, down to 125i cm⁻¹, so it may distort, though this slab didn't. By that functional's static energies this ending would take up more N wherever the film is stable, so a lone fragment here binds to a face that would probably be partly covered. Vibrations are taken on a rigid slab, so by the reduced mass the stretch of a bond to one of its N, other than H's, can be a quarter or more too low. The film is taken to be this form of the crystal, though it may grow in another, or be amorphous.", "method": "Plane-wave PAW DFT in our DFT code. rev-vdW-DF2 made the structures and vibrations, from starts that learned potentials proposed, and r²SCAN+rVV10, optB88-vdW and RPBE are single points on those structures. optB88-vdW is close kin to rev-vdW-DF2, so their agreement shows little, and RPBE has no dispersion, so it binds large fragments too weakly. A star marks what is adsorbed. Each fragment is alone in its cell on a clean face, where a film that grows is crowded and rough. Energies are electronic, with no zero-point energy unless they say so. The slab is Mo72N36, with its lowest 72 atoms held, in a cell of 1.08 nm² by 27.5 Å, with a dipole correction. Its k-mesh is 2×2 shifted for structures and 3×3 shifted for energies, which are extrapolated from a Gaussian smearing of 0.2 eV. Each energy had a search for lower electronic states. rev-vdW-DF2's also tested for a magnet, and the other methods have spin only where it found one. Wavenumbers are with the slab held still, so by the reduced mass the stretch of a bond to one of its atoms is too low, by up to about half where that atom is much the lighter. Reactants and products are each at their lowest found, and apart, from runs that aren't among those timed here. Atoms count as bonded within 1.22 times the sum of their covalent radii plus 0.1 Å, and hollows of different stacking aren't told apart.", "search": "The learned potential PET-MAD began 36 scans and 80 guesses with the bonds half made, and refined the lowest, which it also tried at 24 other places. Another learned potential climbed from 32 copies of the lowest tops. DFT tried 4 of the lowest paths, and a lower one may exist. Moves between sites and conformers are taken to be faster than the step. One calculator jumped between all these structures, which is the likely cause of any warning on its trajectory's energy.", "known_errors": ["Against 15 barriers of small molecules on Ru, Rh, Ir and NiAl, derived from measurements (three are those of functionals that match molecular beams, one of them RPBE), the mean absolute error was 0.41 eV (46% of the mean size) in rev-vdW-DF2, 0.50 (55%) in r²SCAN+rVV10, 0.35 (39%) in optB88-vdW and 0.16 (18%) in RPBE. On average rev-vdW-DF2 put the 7 from the gas 0.56 eV (77%) too low, the 5 splittings on the surface 0.29 eV (31%) too low and the 3 recombinations 0.28 eV (22%) too high. In rev-vdW-DF2, 29 differences between them of over 0.2 eV (0.87 on average) were 58% off, and 86% had the right sign. So rev-vdW-DF2 missed our pass mark (0.2 eV and 25%, with differences under 50% off and 85% right in sign). RPBE met it. Trends between faces are barely tested. No measured case had a halogen, a precursor or a large ligand, or was on Mo or a silicide.", "A random 162 steps were searched again on PET-MAD alone, about three times as hard and from another seed. In rev-vdW-DF2 its top was over 0.1 eV lower (about 14% of a typical barrier) in 24, and that much higher in 11. Only 10 of the lower ones were converged saddles that lead to the products, and those were at most 0.5 eV lower.", "As a test of the program alone, VASP made r²SCAN+rVV10 single points on the same structures for 1099 steps of smaller fragments without spin. Its barriers differed from our DFT code's by a mean 0.004 eV (0.6% of their mean size), and by at most 0.03."], "outcome": "The top is a saddle that was converged on DFT's forces, with a negative curvature along its mode. DFT relaxations from its two sides gave the structures before and after it. Those could stop at 0.05 eV/Å, so either may be a shelf and no true minimum.", "top_above_the_reactants_eV": {"rev-vdW-DF2": 1.33, "r²SCAN+rVV10": 1.4, "optB88-vdW": 1.3, "RPBE": 1.22, "range": "0.18 eV, 14% of their mean size (0.10 eV without RPBE)"}, "reaction_energy_eV": {"rev-vdW-DF2": 1.33, "r²SCAN+rVV10": 1.43, "optB88-vdW": 1.31, "RPBE": 1.32, "range": "0.12 eV, 9% of their mean size (0.12 eV without RPBE)", "signs": "agree"}, "rates": {"about": "By transition-state theory, at kT/h over the highest in free energy of the top and the two sides, with no tunnelling, diffusion or count of equivalent paths. Where two fragments meet, a constant is per site, and is to be multiplied by both coverages. The adsorbate's atoms vibrate harmonically on a rigid slab, with imaginary modes and those under 50 cm⁻¹ raised to that, which understates the entropy of what is loosely bound.", "°C": [200, 300, 400], "forward": {"rev-vdW-DF2_zero_point_change_to_the_top_eV": -0.13, "rev-vdW-DF2_prefactor_over_the_top_at_300_°C_per_s": "5.5e+12", "log10_rate_constant_per_s": {"rev-vdW-DF2": [-0.1, 2.2, 3.8], "r²SCAN+rVV10": [-0.9, 1.5, 3.2], "optB88-vdW": [0.2, 2.4, 4.0], "RPBE": [0.3, 2.7, 4.3], "range": [1.2, 1.2, 1.1], "range_without_RPBE": [1.1, 0.9, 0.8]}}, "backward": {"rev-vdW-DF2_zero_point_change_to_the_top_eV": -0.02, "rev-vdW-DF2_prefactor_over_the_top_at_300_°C_per_s": "3.1e+12", "log10_rate_constant_per_s": {"rev-vdW-DF2": [12.7, 12.7, 12.7], "r²SCAN+rVV10": [12.9, 12.9, 12.8], "optB88-vdW": [12.8, 12.8, 12.8], "RPBE": [13.0, 13.1, 13.1], "range": [0.3, 0.4, 0.4], "range_without_RPBE": [0.2, 0.2, 0.1]}}}, "in_rev-vdW-DF2": {"apart": {"H2O*": "O to 1 Mo", "Cl*": "Cl to 2 Mo", "HCl*": "Cl to 1 Mo", "OH*": "O to 2 Mo"}, "along_the_path": {"before": {"eV_against_the_top_on_the_structures_mesh": -1.46, "parting_O1–H3_Å": 1.01, "forming_H3–Cl4_Å": 1.99, "bonded": "O to 1 Mo; Cl to 1 Mo"}, "top": {"eV_against_the_top_on_the_structures_mesh": 0.0, "parting_O1–H3_Å": 3.76, "forming_H3–Cl4_Å": 1.31, "bonded": "O to 1 Mo; Cl to 1 Mo"}, "after": {"eV_against_the_top_on_the_structures_mesh": -0.09, "parting_O1–H3_Å": 4.18, "forming_H3–Cl4_Å": 1.31, "bonded": "O to 1 Mo; Cl to 1 Mo"}}, "at_the_top": {"bonds_to_the_slab_Å": {"O1–Mo(s)": [1.96], "Cl4–Mo(s)": [2.66]}, "own_bonds_Å": {"O1–H2": 0.97, "H3–Cl4": 1.31}, "bader_charge_e": -0.55, "bader_charges_e": {"O1": -1.09, "H2": 0.53, "H3": 0.28, "Cl4": -0.27}, "work_function_eV": {"clean": 4.15, "with_it": 3.99}, "d_band_centre_of_the_bonded_atoms_when_clean_eV": -0.3, "largest_move_of_a_slab_atom_Å": 0.12, "wavenumbers_cm-1": "158i 62 81 110 140 193 350 356 529 713 2564 3650", "structure_Å": "O1 0.00 0.00 1.80; H2 -0.60 -0.64 2.22; H3 -1.40 3.44 2.39; Cl4 -0.12 3.18 2.34; Mo(s) -0.12 0.07 -0.16; Mo(s) -0.10 3.12 -0.32"}}, "notes": ["In RPBE the top lies below the reactants or the products, so the barrier is only the rise to the higher of those."], "notes_on_the_results": {"doubts": ["The minimum just before the top, with the reactants side by side, lies 0.14 eV below them apart, so the barrier from there is that much higher."]}, "run_times": ["a search for a fragment's poses with the learned potential PET-MAD (111 atoms): 193 s on 16 vCPUs (Intel Xeon).", "a search for a step's saddles with the learned potential PET-MAD (112 atoms): 5,088 s on 16 vCPUs (Intel Xeon).", "rev-vdW-DF2 search for a saddle and its ends in our DFT code, with the learned potential PET-MAD choosing the steps, 2 runs (112 atoms): 1,122 to 2,146 s each on 16 vCPUs (AMD EPYC, Intel Xeon).", "rev-vdW-DF2 relaxation of a slab in our DFT code (108 atoms): 56 s on 16 vCPUs (AMD EPYC).", "rev-vdW-DF2 single point on a slab in our DFT code, with a search for lower electronic states, 3 runs (108 to 112 atoms): 31 to 1,487 s each on 16 vCPUs (AMD EPYC, Intel Xeon).", "r²SCAN+rVV10 single point on a slab in our DFT code, with a search for lower electronic states, 2 runs (108 to 112 atoms): 227 to 924 s each on 16 vCPUs (AMD EPYC, Intel Xeon).", "optB88-vdW single point on a slab in our DFT code, with a search for lower electronic states, 2 runs (108 to 112 atoms): 95 to 104 s each on 16 vCPUs (AMD EPYC, Intel Xeon).", "RPBE single point on a slab in our DFT code, with a search for lower electronic states, 2 runs (108 to 112 atoms): 89 to 122 s each on 16 vCPUs (AMD EPYC, Intel Xeon).", "searches for saddles and their ends with a learned potential, and not DFT (112 atoms): 35 s on one shared H100.", "rev-vdW-DF2 force constants of an adsorbate by finite differences in our DFT code (112 atoms): 909 s on 16 vCPUs (Intel Xeon)."]}